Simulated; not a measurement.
{"formula": "Sr2RhF7", "space_group": "P2_1/c", "property": "lattice thermal conductivity", "of": {"temperature_K": 300}, "method": {"name": "the phonons' Boltzmann equation with three-phonon, four-phonon and isotope scattering, and wave-like tunnelling between branches, on forces from r²SCAN", "program": "The DFT code, phono3py 4.13 and FourPhonon 1.3, with our own scripts for the force constants", "known_error": "In our test of r²SCAN near 300 K on 7 crystals with such strongly damped phonons, it was typically a factor of 1.4 from the measured value, and mostly too low."}, "notes": ["The crystal is taken as perfectly ordered, and any mixing of its elements on one kind of site, as in a solid solution, would usually lower the conductivity, and greatly if their masses differ widely.", "The conductivity is a mean over directions, for the perfect lattice as it is at 0 K, whether or not that survives to this temperature.", "The force constants were fitted to the forces in 70 randomly displaced supercells, with Born charges found by perturbation theory with r²SCAN.", "The strongest bonds set the cubic forces' share, which says little of a loosely held atom.", "The carriers' medians are weighted by the heat that each mode carries, and that of the free path needn't be the product of the other two. These medians follow whichever modes still carry the heat, so more scattering can raise them.", "Branches are counted from the lowest at each wavevector.", "The phonons' mesh has 105 wavevectors, and a listed mode's share of the heat is that of all its equivalent wavevectors together. The modes nearest Γ also stand for the longer waves that the mesh misses, so their shares, and those of the lowest frequencies, depend on the mesh.", "Tunnelling between branches is in the conductivity, and is left out of the shares of the heat and of the medians.", "An element's sites are numbered in the order in which the structure lists them.", "Wavevectors q are in the reciprocal axes of the conventional cell.", "The remaining notes are on the crystal's structure and ground state.", "In our tests on compounds of Rh, Ir, Pd, Pt or Au with oxygen or a halogen, the gap in r²SCAN was typically 30 to 50% narrower than HSE06's, which may itself be too wide."], "caution": "Some of these results are doubtful; see the notes after them.", "values": {"conductivity_W_per_m_K": 1.2, "conductivity_by_axis_W_per_m_K": {"a": 1.2, "b": 1.2, "c": 1.2}, "principal_conductivities_W_per_m_K": [1.1, 1.2, 1.3], "isotopically_pure_conductivity_W_per_m_K": 1.2, "conductivity_in_100_nm_grains_W_per_m_K": 1.1, "conductivity_by_axis_within_one_100_nm_grain_W_per_m_K": {"a": 1.1, "b": 1.1, "c": 1.1}, "frequency_below_which_heat_is_carried_in_100_nm_grains_cm-1": {"50%": 44, "90%": 149}, "percent_of_heat_by_the_lowest_three_branches_in_100_nm_grains": 60, "lattice_thermal_diffusivity_mm2_per_s": 0.48, "isochoric_heat_capacity_MJ_per_m3_K": 2.56, "heat_carriers": {"median_free_path_nm": 12, "median_speed_km_per_s": 2.2, "median_lifetime_ps": 4.5, "percent_of_heat_capacity_that_carries_half_the_heat": 0.5}, "frequency_below_which_heat_is_carried_cm-1": {"50%": 36, "90%": 131}, "percent_of_heat_by_frequency_cm-1": {"0 to 25": 26, "25 to 50": 36, "50 to 75": 18, "75 to 100": 6, "100 to 125": 3, "125 to 150": 2, "150 to 175": 1, "175 to 200": 1, "200 to 225": 1, "225 to 250": 1, "over 250": 5}, "percent_of_heat_by_branch": {"1": 23, "2": 27, "3": 15, "4": 4, "5": 7, "6": 2, "7 to 120": 22}, "modes_that_carry_the_most_heat": [{"branch": 3, "at": "q = (1/7, 0, 0)", "equivalent_wavevectors": 2, "frequency_cm-1": 36, "speed_km_per_s": 4.1, "lifetime_ps": 8.9, "percent_of_heat": 5.1}, {"branch": 2, "at": "q = (0, 0, 1/5)", "equivalent_wavevectors": 2, "frequency_cm-1": 22, "speed_km_per_s": 3.2, "lifetime_ps": 17, "percent_of_heat": 5.0}, {"branch": 2, "at": "q = (1/7, 0, 0)", "equivalent_wavevectors": 2, "frequency_cm-1": 24, "speed_km_per_s": 3.1, "lifetime_ps": 14, "percent_of_heat": 4.6}, {"branch": 2, "at": "q = (0, 1/3, 0)", "equivalent_wavevectors": 2, "frequency_cm-1": 24, "speed_km_per_s": 2.5, "lifetime_ps": 15, "percent_of_heat": 3.8}, {"branch": 1, "at": "q = (0, 0, 1/5)", "equivalent_wavevectors": 2, "frequency_cm-1": 19, "speed_km_per_s": 2.3, "lifetime_ps": 24, "percent_of_heat": 3.7}, {"branch": 5, "at": "q = (0, 1/3, 1/5)", "equivalent_wavevectors": 4, "frequency_cm-1": 56, "speed_km_per_s": 3.9, "lifetime_ps": 3.5, "percent_of_heat": 3.2}, {"branch": 3, "at": "q = (0, 0, 1/5)", "equivalent_wavevectors": 2, "frequency_cm-1": 28, "speed_km_per_s": 3.4, "lifetime_ps": 7.8, "percent_of_heat": 2.6}, {"branch": 2, "at": "q = (1/7, 1/3, 0)", "equivalent_wavevectors": 4, "frequency_cm-1": 34, "speed_km_per_s": 2.5, "lifetime_ps": 6.3, "percent_of_heat": 2.5}], "heat_capacity_weighted_anharmonic_linewidth_percent_of_frequency": 4.5, "cubic_forces_at_classical_thermal_displacements_percent_of_harmonic": 19, "four_phonon_percent_of_heat_carrying_phonons_scattering": 13, "tunnelling_percent_of_conductivity": 37}, "structure": {"cell": {"a": 5.513, "b": 11.676, "c": 8.63, "beta": 90.76}, "sites": [["Sr", "4e", 0.2259, 0.0595, 0.1542], ["Sr", "4e", 0.2328, 0.7078, 0.054], ["Rh", "4e", 0.3121, 0.1327, 0.6796], ["F", "4e", 0.0128, 0.227, 0.7132], ["F", "4e", 0.1043, 0.6054, 0.5114], ["F", "4e", 0.1334, 0.5149, 0.1762], ["F", "4e", 0.2367, 0.1642, 0.4585], ["F", "4e", 0.3851, 0.5543, 0.8734], ["F", "4e", 0.4189, 0.1017, 0.8966], ["F", "4e", 0.4864, 0.7243, 0.313]], "relaxed_in": "r²SCAN", "starting_structure": "a calculated one from the Materials Project"}, "ground_state": {"method": "r²SCAN", "program": "dft", "energy_above_hull_meV_per_atom": 0, "magnetic_order": "none"}, "notes_on_the_results": {"notes": ["The direction of the lowest principal value lies 43° from c.", "The conductivity would be 10% higher without four-phonon scattering, and unchanged in the relaxation-time approximation.", "Our own correction for the longest sound waves, which phono3py's mesh samples poorly, gives 13% of the conductivity.", "The grains' walls are taken to scatter every phonon. The conductivity in grains includes 0.45 W/(m K) of tunnelling, which was calculated again with the walls' scattering added to the modes' widths. The values by axis within one grain include tunnelling.", "Tunnelling isn't calculated again for the mean values without four-phonon scattering and with one isotope of each element, but is held at 0.45 W/(m K).", "By the fitted force constants, the lowest optical mode at Γ is 56 cm⁻¹, with 41% of its kinetic energy on F (11% on F6), 39% on Sr (28% on Sr1 and 11% on Sr2) and 20% on Rh; and the lowest mode of the waves that double the cell, at q = (0, 1/2, 0), is 32 cm⁻¹, moving the atoms mostly along a, with 44% of its kinetic energy on Sr (22% on Sr2 and 21% on Sr1), 33% on F and 24% on Rh. Under 40 cm⁻¹ the fit can be off by tens of cm⁻¹, and can hide a weak instability. A mode can be low because its atoms are heavy, so these shares needn't show which atom is held most loosely.", "At 300 K its phonons are strongly damped. Heat then also shifts their frequencies, which is left out, and can change the value by a third or more.", "A separate calculation of its harmonic spectrum, by frozen waves, found no imaginary mode at its own wavevectors."]}, "run_times": {"this_property": ["Drawing of randomly displaced supercells: 7 s on 4 vCPUs (AMD EPYC).", "r²SCAN single point, 74 runs: from 11 s (120 atoms, 2 k-points) to 79 s (200 atoms, 4 k-points) on 16 vCPUs (AMD EPYC), summing to 33 min.", "r²SCAN DFPT permittivity and Born charges with their ground state (40 atoms, 36 k-points, further k-points of its own for the field's response): 59 s on 16 vCPUs (AMD EPYC).", "phono3py and FourPhonon, phonon Boltzmann transport with three-phonon scattering and randomly sampled four-phonon processes, after a fit of force constants to given forces (40 atoms, 105 three-phonon q-points): 16 min on 16 vCPUs (AMD EPYC).", "Together these used 13 vCPU-hours."]}}